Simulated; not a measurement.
{"formula": "KPb2TiBr8", "space_group": "P-1", "property": "band gap", "method": {"name": "HSE06, without phonons or spin–orbit coupling, but for the values that name the coupling", "program": "dft", "known_error": "In our tests on 44 magnetic insulators of 3d metals, HSE06 missed the measured gap, mostly an edge of absorption, by 0.7 eV on average, and was usually too wide."}, "notes": ["Excitations within a partly filled d shell can absorb light far below this gap.", "That is with the moments along c, and is only an estimate, since a magnet's band edges may be other states in the two methods.", "Coordinates of k are in the reciprocal axes of the conventional cell.", "The remaining notes are on the crystal's structure and ground state.", "r²SCAN+U+rVV10 can choose the wrong magnetic order, or give one to a crystal that really has none.", "A U can give moments to a compound with one d electron that really has none, as it does the metal SrVO₃, and VO₂, whose ions really pair.", "With a U, an order of the d orbitals can distort a crystal far more than it really does."], "caution": "The crystal's structure or ground state is in some doubt; see the notes after the results.", "structure": {"cell": {"a": 6.497, "b": 7.137, "c": 8.523, "alpha": 89.35, "beta": 72.16, "gamma": 83.93}, "sites": [["K", "1a", 0, 0, 0], ["Pb", "2i", 0.3707, 0.5519, 0.2784], ["Ti", "1b", 0, 0, 0.5], ["Br", "2i", 0.1275, 0.2965, 0.6043], ["Br", "2i", 0.2316, 0.7891, 0.6417], ["Br", "2i", 0.2467, 0.4098, 0.0141], ["Br", "2i", 0.3318, 0.9616, 0.2284]], "relaxed_in": "r²SCAN+U+rVV10 (U = 1.4 eV on Ti)", "starting_structure": "a calculated one from the Alexandria database"}, "values": {"band_gap_eV": 2.51, "gap_type": "direct", "valence_top_at": "zone-boundary point k = (0.5, 0.5, 0.5)", "conduction_bottom_at": "zone-boundary point k = (0.5, 0.5, 0.5)", "least_direct_gap_eV": 2.51, "band_gap_with_spin_orbit_eV": 2.45, "sizes_of_the_largest_moments_within_atomic_spheres_μB": {"Ti": 0.86}}, "ground_state": {"method": "r²SCAN+U+rVV10", "program": "dft", "energy_above_hull_meV_per_atom": 48, "band_gap_eV": 1.73, "band_gap_with_spin_orbit_eV": 1.66, "magnetic_order": "ferromagnetic", "kind_of_order_is_decided_in_this_method": false}, "notes_on_the_results": {"notes": ["Both edges belong to the majority spin.", "The gap with spin–orbit coupling is HSE06's, less the 0.06 eV that the coupling takes from the gap in r²SCAN+U+rVV10 on this structure.", "The remaining notes are on the crystal's structure and ground state.", "The crystal's relaxation moved far from the starting structure.", "The crystal's relaxation began in space group P2/m with 12 atoms in the primitive cell, and didn't keep that symmetry.", "The magnetic order is undecided, since the lowest states are too close to rank with confidence.", "The gap depends on the order: in r²SCAN+U+rVV10 and on the same k-points, another state, with opposed spins and no net moment, has a gap that is 0.10 eV wider."]}, "run_times": {"this_property": ["HSE06 single point with band energies (12 atoms, 24 k-points, bands at 5 k-points, spin-polarised): 91 s on 16 vCPUs (Intel Xeon)."]}}